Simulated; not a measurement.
{"formula": "Pt2ZrIn", "space_group": "Fm-3m", "property": "optical response and colour of a metal", "method": {"name": "r²SCAN", "program": "dft", "known_error": "In our tests on 21 metals, its reflectance near 633 nm missed the measured one by 4 percentage points in the median, but by 19 to 28 in copper, TiN and AuAl₂, and in an earlier test by 38 in VN."}, "notes": ["The spectrum is that of independent particles, without local fields or spin–orbit coupling. The free electrons' damping isn't calculated, but taken as 0.1 eV. The transitions between bands are smeared by 0.1 eV, and their lifetimes, which would smooth peaks and dips, are left out.", "A reflectance is a flat surface's at normal incidence, and the colour is that of its mirror reflection in daylight. They and ε are means over polarisations. The film is free-standing and has that mean ε, and the sunlight is AM1.5G. The sphere is far smaller than the wavelength, and a value for a range is a mean over photon energy. The dip is the lowest clear local minimum from 390 to 750 nm, and its place is only rough.", "The lowest plasmon is taken as the first energy at which ε₁ rises through zero with an ε₂ under 2, or under 5 if that zero is sharp. The strongest peak of energy loss can lie far higher. Over 8 eV ε₁ often grazes zero, so the plasmon can be many eV wide, and another zero could have counted. Its energy hasn't been tested against measurement."], "structure": {"cell": {"a": 6.614}, "sites": [["Pt", "8c", 0.25, 0.25, 0.25], ["Zr", "4a", 0, 0, 0], ["In", "4b", 0.5, 0.5, 0.5]], "relaxed_in": "r²SCAN", "starting_structure": "a calculated one from the Materials Project"}, "values": {"unscreened_plasma_energy_of_free_electrons_eV": 5.82, "lowest_plasmon_eV": 12.61, "interband_onset_eV": null, "reflectance_percent": {"450 nm": 35, "550 nm": 36, "633 nm": 37, "650 nm": 39}, "permittivity_at_633_nm": {"ε1": 0.5, "ε2": 7.9}, "dip_in_reflectance": {"wavelength_nm": 440, "reflectance_percent": 35}, "interband_ε2": {"0.5 eV": 90, "0.75 eV": 53, "1 eV": 23, "1.25 eV": 13, "1.5 eV": 8.0, "2 eV": 8.2, "3 eV": 11, "5 eV": 13}, "colour_CIELAB": {"L*": 67, "a*": 2, "b*": 2, "C*": 3}, "sunlight_absorbed_by_an_opaque_piece_percent": 39, "daylight_through_a_10_nm_film_percent": 44, "absorption_of_a_small_sphere_in_water_um2_per_um3": {"400 to 700 nm": 19, "700 to 1350 nm": 7.2}, "mean_interband_ε2_from_800_to_2500_nm": 33}, "ground_state": {"method": "r²SCAN", "program": "dft", "energy_above_hull_meV_per_atom": 58, "magnetic_order": "none"}, "notes_on_the_results": {"notes": ["The mean ε₁ first rises through zero at 1.93 eV, but with an ε₂ of 7.5 that is too damped to count as a plasmon. The lowest zero that is sharp, or has little loss, is the plasmon at 12.61 eV.", "Up to 8 eV, the mean ε₂ of the transitions between bands has local peaks of 17 at 3.5 eV and 15 at 4.8 eV. It is already over 1 at 0.3 eV, the lowest energy that is looked at, so no onset is given. A clear window, in which it stays under 1 just above the plasmon, is looked for only where the plasmon lies under 5 eV.", "Between 0.5 and 5 eV, a small sphere of it in water absorbs with its most prominent peak at 1.80 eV, where its cross-section for each volume is 30 μm² per μm³ and ε is −3.5 + 6.4i. By 5 eV that cross-section has risen further, to 39. The sphere's plasmon needs ε₁ near −3.5 and a small ε₂."]}, "run_times": {"this_property": ["r²SCAN single point with independent-particle optics (4 atoms, 9×9×9 k-mesh, 37 empty bands): 87 s on 4 vCPUs (AMD EPYC)."]}}